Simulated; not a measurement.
{"formula": "Cu3Cr4Te8", "space_group": "Imm2", "property": "band gap", "method": {"name": "HSE06, without phonons or spin–orbit coupling", "program": "dft", "known_error": "In our tests HSE06 left no gap in two magnets that are measured to have one of about 1 eV or more."}, "notes": ["The calculation keeps the crystal's symmetry, so it could miss a gap that needs orbitals or charges to order, or atoms to pair.", "The remaining notes are on the crystal's structure and ground state.", "r²SCAN can give a metal moments that are too large, or that the real one lacks, and can choose the wrong order."], "values": {"band_gap_eV": 0.0}, "structure": {"cell": {"a": 8.043, "b": 8.063, "c": 11.248}, "sites": [["Cu", "2a", 0, 0, 0], ["Cu", "2a", 0, 0, 0.2275], ["Cu", "2b", 0, 0.5, 0.2521], ["Cr", "4c", 0.2562, 0, 0.3801], ["Cr", "4d", 0, 0.241, 0.6296], ["Te", "4c", 0.2367, 0, 0.622], ["Te", "4c", 0.277, 0, 0.1232], ["Te", "4d", 0, 0.2392, 0.3833], ["Te", "4d", 0, 0.2646, 0.8714]], "relaxed_in": "r²SCAN", "starting_structure": "a calculated one from the Materials Project"}, "ground_state": {"method": "r²SCAN", "program": "dft", "energy_above_hull_meV_per_atom": 12, "band_gap_eV": 0.0, "band_gap_with_spin_orbit_eV": 0.0, "magnetic_order": "ferromagnetic"}, "notes_on_the_results": {"notes": ["Neither spin has a gap at the Fermi level in HSE06."]}, "run_times": {"this_property": ["HSE06 single point with band energies (15 atoms, 48 k-points, bands at 9 k-points, spin-polarised): 3.1 min on 16 vCPUs (AMD EPYC).", "HSE06 single point with band energies (15 atoms, 48 k-points, bands at 9 k-points, spin-polarised): 1.8 min on 32 vCPUs (AMD EPYC).", "PBEsol+U single point, 6 runs (15 atoms, 2×2×2 k-mesh, spin-polarised): 11 to 16 s each on 4 vCPUs (AMD EPYC), summing to 81 s.", "PBEsol+U search for the lowest filling of the orbitals (15 atoms, 2×2×2 k-mesh, spin-polarised, light settings): 14 s on 4 vCPUs (AMD EPYC).", "Together these used 1.9 vCPU-hours."]}}